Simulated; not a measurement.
{"formula": "Mg4In4Ga", "space_group": "I4/mmm", "property": "plasma frequency and Fermi velocity", "method": {"name": "r²SCAN", "program": "The DFT code and BoltzTraP2 26.3.1", "known_error": "In our tests on 28 metals, its plasma frequencies missed the measured ones by 13% in the median and were mostly too high, most of all in the magnets Fe and FeSn, at 1.7 and 2.6 times the measured."}, "notes": ["BoltzTraP2 interpolated the bands from 692 irreducible k-points. The sums over the Fermi surface are at 300 K, without spin–orbit coupling. The plasma frequency is Drude's, unscreened. All electrons are taken to have one mean free path λ, which isn't calculated. Correlations that make electrons heavier are left out."], "structure": {"cell": {"a": 9.609, "c": 4.369}, "sites": [["Mg", "8h", 0.3374, 0.3374, 0], ["In", "8i", 0.324, 0, 0], ["Ga", "2a", 0, 0, 0]], "relaxed_in": "r²SCAN", "starting_structure": "a calculated one from the Alexandria database"}, "values": {"plasma_frequency_eV": 7.25, "rms_fermi_velocity_1e5_m_per_s": 11.2, "resistivity_times_mean_free_path_1e-16_ohm_m2": 11.1, "lowest_plasma_frequency_eV": 7.14, "highest_plasma_frequency_eV": 7.47, "resistivity_times_mean_free_path_along_best_axis_1e-16_ohm_m2": 10.2, "resistivity_times_mean_free_path_along_worst_axis_1e-16_ohm_m2": 11.6}, "ground_state": {"method": "r²SCAN", "program": "dft", "energy_above_hull_meV_per_atom": 56, "magnetic_order": "none"}, "notes_on_the_results": {"notes": ["The plasma frequency is 7.14 eV in the ab plane and 7.47 along c, with a root mean square of 7.25. On their own k-mesh, these sums have 0.36 states per eV and atom at the Fermi level.", "The resistivity times λ is 11.6 × 10⁻¹⁶ Ω m² in the ab plane and 10.2 along c, with a harmonic mean of 11.1."]}, "run_times": {"this_property": ["r²SCAN single point with band energies (9 atoms, 320 k-points, bands at 48 k-points): 26 s on 4 vCPUs (AMD EPYC).", "r²SCAN single point with band energies, 6 runs (9 atoms, 320 k-points): from 9 s (bands at 110 k-points) to 16 s (bands at 692 k-points) on 16 vCPUs (AMD EPYC), summing to 76 s.", "BoltzTraP2, band interpolation and Boltzmann transport, 4 runs (9 atoms, 6 bands): from 13 s (48 irreducible k-points) to 14 s (692 irreducible k-points) on 4 vCPUs (AMD EPYC), summing to 55 s.", "Together these used 26 vCPU-minutes."]}}